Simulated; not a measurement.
{"formula": "K3InCl6", "space_group": "P2_1/c", "property": "refractive index and optical absorption", "method": {"name": "r²SCAN+rVV10 by independent particles, moved to HSE06's gap, without excitons, local fields, phonons or spin–orbit coupling", "program": "dft", "known_error": "In our tests on 54 crystals with direct gaps over 1.2 eV, it missed the refractive index measured below the gap by 3% on average, while Abbe numbers were about a quarter too high, and absorption near the edge was often only half the measured."}, "notes": ["The onsets rest on HSE06's gap, which is too narrow in such halides, and leave out excitons, which lower a real edge and so take back part of that error. In our tests on five, that gap lay from 1.5 eV under the measured edge of absorption to 0.3 above it.", "The remaining notes are on the crystal's structure and ground state.", "The gap of a halide in r²SCAN+rVV10 is typically 25 to 35% too narrow, by our tests."], "caution": "The crystal's structure or ground state is in some doubt; see the notes after the results.", "values": {"refractive_index_at_long_wavelengths": 1.67, "electronic_permittivity": 2.79, "refractive_index_at_589_nm": 1.7, "birefringence_at_long_wavelengths": 0.007, "birefringence_at_589_nm": 0.007, "abbe_number": 41, "onset_of_direct_absorption_at_1_per_μm_eV": 5.31, "onset_above_band_gap_eV": 0.29, "onset_of_direct_absorption_at_10_per_μm_eV": 5.69, "direct_absorption_at_589_nm_per_μm": 0, "efficiency_of_an_ideal_solar_cell_0.5_μm_thick_by_direct_absorption_percent": 0.0}, "structure": {"cell": {"a": 12.704, "b": 7.592, "c": 12.062, "beta": 108.43}, "sites": [["K", "4e", 0.0934, 0.0579, 0.3543], ["K", "4e", 0.317, 0.5664, 0.2634], ["K", "4e", 0.3184, 0.0723, 0.1148], ["In", "2a", 0, 0, 0], ["In", "2d", 0.5, 0, 0.5], ["Cl", "4e", 0.0971, 0.2158, 0.5995], ["Cl", "4e", 0.122, 0.5007, 0.3749], ["Cl", "4e", 0.1349, 0.6781, 0.6566], ["Cl", "4e", 0.3469, 0.2111, 0.3923], ["Cl", "4e", 0.3475, 0.7061, 0.006], ["Cl", "4e", 0.4993, 0.6378, 0.8074]], "relaxed_in": "r²SCAN+rVV10", "starting_structure": "a measured one from the Crystallography Open Database"}, "ground_state": {"method": "r²SCAN+rVV10", "program": "dft", "energy_above_hull_meV_per_atom": 0, "magnetic_order": "none"}, "notes_on_the_results": {"notes": ["Every transition is moved up by 0.82 eV, which makes the least direct gap 5.02 eV, as in HSE06. That is also its band gap.", "The transition across r²SCAN+rVV10's least direct gap, at Γ, is forbidden or nearly so: its Kane energy 2|p|²/m is under 0.01 eV. The first transition at that point whose mean Kane energy is 1 eV or more lies 0.30 eV higher.", "Some polarisation reaches 1 per μm at 5.29 eV, and at 5.40 eV all of them do, a spread of 0.12 eV. The first polarisation lies nearly perpendicular to the ab plane and the last at 9° from a, 88° apart.", "Up to 12 eV, the mean ε₂, smoothed by 0.1 eV, has peaks of 1.5 at 6.0 eV, 3.6 at 7.9 eV and 4.5 at 9.3 eV.", "The remaining notes are on the crystal's structure and ground state.", "Learned potentials relaxed some other structures of this formula and put them higher, and DFT didn't calculate them, so one may still be lower."]}, "run_times": {"this_property": ["HSE06 single point with band energies (40 atoms, 9 k-points, bands at 7 k-points): 46 s on 32 vCPUs (AMD EPYC).", "r²SCAN+rVV10 single point with independent-particle optics (40 atoms, 16 k-points, 360 bands, k·p interpolation between the k-points): 88 s on 16 vCPUs (AMD EPYC).", "r²SCAN+rVV10 single point with independent-particle optics (40 atoms, 16 k-points, 1 k-point for the optics, 96 empty bands): 50 s on 16 vCPUs (AMD EPYC).", "Together these used 61 vCPU-minutes."]}}